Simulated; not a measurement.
{"formula": "Sc2CoZn", "space_group": "Fm-3m", "property": "Bader charges", "method": {"name": "r²SCAN, with Bader's analysis of the density", "program": "our DFT code", "known_error": "In our tests on over 100 crystals, our DFT code's and VASP's mean charges of an element differed by 0.01 e in the median, and by about 0.3 e at most, in perchlorates, where our DFT code's match a calculation with all the electrons."}, "notes": ["A Bader charge is not an oxidation state: in a salt it's usually smaller, and in an alloy it also counts how the atoms share the space.", "Our own script averages the atoms' charges, and gives any maximum of the density on a bond between two like atoms of a non-metal or metalloid to those atoms.", "Electrons between the atoms, as in an electride, count as an atom's unless the density has a maximum there.", "The remaining notes are on the crystal's structure and ground state.", "r²SCAN puts the magnetic metals Cr, Fe and Co too low in energy beside many of their compounds, so one that has been made can seem unstable, most of all where that element is among its competing phases.", "r²SCAN can give a metal moments that are too large, or that the real one lacks, and can choose the wrong order."], "structure": {"cell": {"a": 6.495}, "sites": [["Sc", "8c", 0.25, 0.25, 0.25], ["Co", "4a", 0, 0, 0], ["Zn", "4b", 0.5, 0.5, 0.5]], "relaxed_in": "r²SCAN", "starting_structure": "a calculated one from the Alexandria database"}, "values": {"mean_charges_e": {"Sc": 1.44, "Co": -1.54, "Zn": -1.33}, "mean_basin_volumes_Å3": {"Sc": 11.6, "Co": 23.0, "Zn": 22.3}}, "ground_state": {"method": "r²SCAN", "program": "our DFT code", "energy_above_hull_meV_per_atom": 48, "magnetic_order": "ferromagnetic"}, "notes_on_the_results": {"notes": ["The remaining notes are on the crystal's structure and ground state.", "The crystal lies 48 meV per atom above another structure of this formula, one from Alexandria in space group P4/mmm."]}, "run_times": {"this_property": ["Our DFT code, r²SCAN single point with Bader charges (4 atoms, 3,456 k-points, spin-polarised): 57 s on 4 vCPUs (Intel Xeon)."]}}